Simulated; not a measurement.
{"formula": "K4ZnP2", "space_group": "R-3m", "property": "refractive index and optical absorption", "method": {"name": "r²SCAN+rVV10 by independent particles, moved to HSE06's gap, without excitons, local fields, phonons or spin–orbit coupling", "program": "dft", "known_error": "In our tests on 54 crystals with direct gaps over 1.2 eV, it missed the refractive index measured below the gap by 3% on average, while Abbe numbers were about a quarter too high, and absorption near the edge was often only half the measured."}, "notes": ["The onsets share the error of HSE06's gap. In our tests on 150 semiconductors to which it gave 1 to 4 eV, HSE06 missed the measured gap by 0.3 eV on average, and was up to about 1 eV too narrow in ionic ones.", "The remaining notes are on the crystal's structure and ground state.", "The gap in r²SCAN+rVV10 is typically 20 to 30% too narrow, by our tests."], "caution": "Some of these results are doubtful; see the notes after them.", "values": {"refractive_index_at_long_wavelengths": 2.19, "electronic_permittivity": 4.82, "refractive_index_at_589_nm": 2.53, "refractive_index_at_589_nm_by_polarisation": {"across c": 2.25, "along c": 3.0}, "birefringence_at_long_wavelengths": 0.468, "birefringence_at_589_nm": 0.751, "abbe_number": null, "onset_of_direct_absorption_at_1_per_μm_eV": 2.47, "onset_above_band_gap_eV": 0.78, "onset_of_direct_absorption_at_10_per_μm_eV": 2.83, "direct_absorption_at_589_nm_per_μm": 0.22, "efficiency_of_an_ideal_solar_cell_0.5_μm_thick_by_direct_absorption_percent": 11.3}, "structure": {"cell": {"a": 5.591, "c": 25.972}, "sites": [["K", "6c", 0, 0, 0.2084], ["K", "6c", 0, 0, 0.384], ["Zn", "3a", 0, 0, 0], ["P", "6c", 0, 0, 0.0844]], "relaxed_in": "r²SCAN+rVV10", "starting_structure": "a measured one from the Crystallography Open Database"}, "ground_state": {"method": "r²SCAN+rVV10", "program": "dft", "energy_above_hull_meV_per_atom": 0, "magnetic_order": "none"}, "notes_on_the_results": {"notes": ["Every transition is moved up by 0.37 eV, which makes the least direct gap 1.76 eV, as in HSE06. The band gap in HSE06 is 1.69 eV, and without phonons nothing is absorbed between the two.", "The transition across r²SCAN+rVV10's least direct gap, at Γ, is forbidden or nearly so: its Kane energy 2|p|²/m is under 0.01 eV. The first transition at that point whose mean Kane energy is 1 eV or more lies 0.73 eV higher.", "Direct absorption that is under 1 per μm, but can still matter in a thick piece, begins at the least direct gap of 1.76 eV.", "Some polarisation reaches 1 per μm at 2.43 eV, and at 2.60 eV all of them do, a spread of 0.17 eV. By axis, it is first reached at 2.43 eV across c and 2.60 eV along c.", "Up to 9 eV, the mean ε₂, smoothed, has peaks of 8.0 at 3.3 eV and 5.2 at 5.1 eV.", "Light of 589 nm lies above the direct gap, so the index there is the real part of a complex one, which we haven't tested and which can change fast with the wavelength. The mean index rises by 0.4686 from 656 to 486 nm, for an Abbe number of 3.3, which doesn't count, since the crystal absorbs at or near those wavelengths.", "Sunlight (AM1.5G) offers 22.8 mA/cm² above the band gap of 1.69 eV, of which a film 500 nm thick on a mirror, with no reflection at its front, absorbs 9.0 by direct transitions. With only the radiative loss of a perfect absorber with that gap, a film's efficiency would be 11.3%."]}, "run_times": {"this_property": ["HSE06 single point with band energies (7 atoms, 108 k-points, bands at 2 k-points): 20 s on 16 vCPUs (AMD EPYC).", "r²SCAN+rVV10 single point with independent-particle optics, 2 runs (7 atoms, 108 k-points): 14 s (1 k-point for the optics, 13 empty bands) and 3.0 min (41 empty bands) on 4 vCPUs (AMD EPYC).", "Together these used 18 vCPU-minutes."]}}